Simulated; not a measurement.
{"film": "amorphous InGaZnO₄", "defect": "one H in an oxygen vacancy", "method": "Plane-wave PAW DFT in VASP 6.6.1, with the potentials In_d, Ga_d_GW, Zn, O and H, at 450 eV, in a periodic amorphous cell of about 72 metal atoms, made self-consistent at the one k-point (¼, ¼, ¼). Each run begins with a rough one in PBEsol, which in a charged cell gives a BRMIX warning, as it starts from neutral atoms. Every run is a single point at a structure that r²SCAN relaxed in our DFT code, in a cell that a learned potential had quenched. A defect's structure is a minimum from a search about one site. It needn't be the lowest there, nor its charge the stable one. The cell has one defect for about 100 O, and a uniform background cancels any charge. Its O are matched to the perfect film's by the least movement, which also names any vacant site, and a distance from the defect is from the nearest of that site and its H. r²SCAN and LAK are meta-GGAs, and HSE06 is a screened hybrid. A shift is a core electron's binding energy, as XPS sees it, less its element's mean in the perfect cell. An initial-state shift has no hole, and is that of the depth of r²SCAN's 1s level, for the metals too. A shift with the hole comes from the cost in total energy of taking an electron from one atom's O 1s, In 3d, Ga 2p or Zn 2p shell and out of the cell, while the valence electrons relax, without spin, and the atoms and the other core electrons are held. That cost less the 1s level's depth is set against its mean over eight O, or two atoms of that metal, drawn at random from the perfect cell, and the difference is added to the initial-state shift. A defect's cell is aligned with the perfect one on the levels of the half of the atoms that lie furthest from the defect. The atoms described are any hydroxyl's O, the nearest metal to any H on metal and, where electrons are trapped, the nearby metal or pair of metals whose spheres gain most s electrons in r²SCAN. Beside an H, those must also match the metals that hold the electrons in our DFT code. If that leaves no O or no metal, the most changed one is added, which is that within 4 Å whose 1s level the defect moves most, up or down. In, Ga and Zn count as bonded to O within 2.65, 2.35 and 2.5 Å, and to H within 2.45, 2.2 and 2.25, and H to O within 1.3.", "film's_making": "The film is modelled by 8 cubic, periodic and stoichiometric cells of 168 atoms, with no surface and no hydrogen of their own. A learned potential cooled each from a melt, at 10 K/ps from 1,900 to 700 K, at no pressure. r²SCAN relaxed the cells to zero pressure, though a cube keeps a shear stress of about 1 GPa, and aged them: it put a vacancy (neutral, and +2) or a proton at each O, or a hydride beside each metal atom, relaxed, undid that and relaxed again, and kept any form that was over 0.04 eV lower with no O–O or metal–metal bond. A wider search can still find lower ones. A sputtered or ALD film isn't made so, and its structure may differ.", "known_errors": "An initial-state shift can have the wrong sign beside a defect: in our first 450 or so defects, r²SCAN's hole added 0.4 to 1.0 eV at a hydroxyl, and took 0.3 to 1.0 eV from a metal with trapped electrons, 0.2 ± 0.1 from a hydride's metal and 0.1 ± 0.2 from an O beside a vacancy. Beside a charged defect that was alone, with no free carriers, the shifts would be roughly 0.2 eV higher for each positive charge and lower for each negative one, which can be 100% of them, and that isn't added. The few drawn atoms leave the zero of the shifts with a hole unsure by about 0.04 eV, or 8% of a shift of 0.5 eV. In five defects' cells, a cutoff of 600 eV or four k-points moved r²SCAN's shifts by at most 0.01 eV, or 2% of their mean size. Between gases, such shifts were within about 5% of those of PySCF with all electrons, though each metal had only two or three gases. No larger cell was tried, and no second code has repeated a film.", "lab_check": "Against hydroxyls' measured O 1s shifts in eight crystalline hydroxides and oxyhydroxides, r²SCAN's were 14% (0.16 eV) off on average, mostly too small, which passes our bar of 25%. LAK's and HSE06's were 12% off. In amorphous InGaZnO₄, ZnGa₂O₄ and ZnAl₂O₄, seven separations of O 1s from a metal's line, less the same in that metal's own oxide, were 92% (0.23 eV) off in r²SCAN, which misses that bar, though the sources themselves scatter by 0.1 to 0.3 eV. The shifts of metal–metal bonds in GaSe and InSe had the right sign and were 33% too small, but are too few for a test. No shift at a vacancy or a hydride was checked.", "series": "XPS shifts: single H atoms in oxygen vacancies in amorphous InGaZnO₄", "cell": {"name": "cell 8, site 126", "atoms_with_no_defect": "In24 Ga24 Zn24 O96", "side_Å": 12.92, "film's_density_g/cm³": 5.84}, "charge": "+1", "hydrogen_is": "H on metal", "metals_about_the_vacant_site_in_the_perfect_film": "Ga2Zn", "atoms_within_4_Å_of_the_defect_or_described_below,_by_their_numbers_in_this_cell,_xyz_in_Å": "the vacant site: 0.31 0.12 0.20; H 167: 0.00 0.00 0.00; Ga 43: 0.35 -1.21 -1.00; Zn 61: -1.41 1.05 -0.19; O 165: -0.37 2.59 -0.16; O 87: 2.00 -1.87 -0.46; O 136: -2.46 0.06 1.25; O 127: -0.99 -2.49 -0.83; Ga 37: 1.50 2.64 -0.28; O 88: 0.59 -0.70 -2.70; In 13: 1.67 -0.92 2.49; O 99: -0.08 0.29 3.03; O 97: 0.18 -2.20 1.92; O 144: 2.46 1.48 -1.35; O 128: 3.07 0.22 1.45; O 113: -2.68 0.22 -1.45; In 3: -2.82 -1.56 -0.40; O 100: 1.82 2.76 1.53; In 18: 3.56 -0.52 -0.51; In 1: -1.55 -1.24 2.85; Ga 26: -0.74 -3.50 1.01; Zn 56: 2.05 0.51 -3.10; O 156: -2.46 -2.72 1.37", "about_this_form": ["A wider search in r²SCAN has since found a lower form at this site and charge.", "The film doesn't go back once this defect is undone, so its changes include a lasting rearrangement."], "atoms": [{"line": "O 1s of atom 87", "is": "the most changed O within 4 Å", "neighbours_(and_how_many_O_each_metal_has)": "Ga at 1.85 Å (3 O), In at 2.07 Å (6 O), In at 2.08 Å (5 O)", "from_the_defect_Å": 2.69, "in_the_perfect_film": "Ga at 1.85 Å (4 O), In at 2.07 Å (5 O), In at 2.08 Å (6 O)", "moved_from_there_Å": 0.14, "initial-state_shift_in_r²SCAN_eV": 0.27, "of_which_the_change_from_the_perfect_film_eV": 0.15, "shift_with_the_hole_eV": {"r²SCAN": 0.18, "LAK": 0.19, "HSE06": 0.2}}, {"line": "Ga 2p of atom 43", "is": "the nearest metal to an H on metal", "neighbours": "O at 1.79, 1.85 and 1.86 Å; H at 1.61 Å; nearest metal Zn at 2.97 Å", "from_the_defect_Å": 1.61, "in_the_perfect_film": "O at 1.79, 1.84, 1.85 and 1.86 Å; nearest metal Zn at 3.14 Å", "moved_from_there_Å": 0.13, "initial-state_shift_in_r²SCAN_eV": 0.03, "of_which_the_change_from_the_perfect_film_eV": 0.39, "shift_with_the_hole_eV": {"r²SCAN": -0.1, "LAK": -0.16, "HSE06": -0.12}}], "other_atoms_within_4_Å": {"columns": "the atom (and its neighbours), its distance from the defect in Å, its initial-state shift in r²SCAN, and the change in that from the perfect film, in eV", "rows": ["Zn 61 (3 O and 1 H, was 4 O) 1.77 0.90 0.40", "O 165 (InGaZn) 2.59 0.17 0.06", "O 136 (In2GaZn) 2.76 0.59 0.06", "O 127 (InGa2Zn) 2.80 0.27 -0.07", "Ga 37 (4 O) 2.83 0.38 0.21", "O 88 (GaZn2) 2.85 -0.68 -0.01", "In 13 (5 O) 2.85 -0.10 -0.12", "O 99 (In2Ga) 2.86 -0.41 0.09", "O 97 (In2Ga) 2.89 -0.48 0.04", "O 144 (InGaZn2) 2.98 0.57 0.12", "O 128 (In3) 3.03 -0.19 -0.09", "O 113 (InGaZn) 3.05 0.38 -0.01", "In 3 (5 O) 3.24 0.38 -0.03", "O 100 (In2Ga) 3.31 -0.05 0.01", "In 18 (6 O) 3.39 0.18 0.09", "In 1 (6 O) 3.47 -0.21 -0.01", "Ga 26 (5 O) 3.72 0.07 0.02", "Zn 56 (4 O) 3.75 -0.10 -0.04", "O 156 (In3Ga) 3.92 -0.08 -0.01"]}, "initial-state_shifts_in_r²SCAN_of_the_cell's_95_O": {"mean_change_from_the_perfect_film_of_the_12_within_4_Å_eV": 0.03, "greatest_eV": {"here": 0.99, "at_the_same_sites_in_the_perfect_film": 0.99}, "number_over_+0.8_eV": {"here": 2, "at_the_same_sites_in_the_perfect_film": 1}}, "rough_addition_to_the_shifts_beside_the_defect_if_it_were_alone,_with_no_background_or_free_carriers,_as_a_point_charge_in_the_film's_calculated_static_permittivity_eV": 0.2, "mean_seconds_for_one_hole_on_16_vCPUs,_with_the_last_two_starting_from_r²SCAN's_orbitals": {"the start in PBEsol": 245, "r²SCAN": 427, "LAK": 536, "HSE06": 3023}, "run_times": ["r²SCAN ground state, with core levels and field gradients, in VASP, 2 runs (168 atoms): 492 to 774 s each on 16 vCPUs (AMD EPYC).", "single points with a core hole in r²SCAN, then LAK, then HSE06, in VASP, 2 runs (168 atoms): 4,121 to 4,344 s each on 16 vCPUs (AMD EPYC).", "LAK ground state, with core levels and field gradients, in VASP (168 atoms): 581 s on 16 vCPUs (AMD EPYC).", "HSE06 ground state, with core levels and field gradients, in VASP (168 atoms): 2,970 s on 16 vCPUs (Intel Xeon)."]}